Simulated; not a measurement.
{"formula": "LuMoO4Br", "space_group": "P-1", "property": "surface energy and band edges", "of": {"face": "(0 1 -1)", "termination": "O, with Br at 0.41 Å and Lu at 1.36 Å beneath it as cut"}, "method": {"name": "r²SCAN on a slab, with HSE06 for the band edges that are marked so", "program": "dft", "known_error": "In our tests on ten faces, ionisation energies were on average 0.4 eV off in HSE06 and 0.8 in r²SCAN, and up to 1.1 and 1.7 too low (MgO), and seven faces' affinities 0.3 and 0.4 eV off on average, and up to 0.9 and 1.2; the surface energy is untested."}, "notes": ["The cut isn't flat, but goes round some atoms.", "The cut breaks 5.4 Lu–O (2.20 to 2.22 Å) and 2.7 Lu–Br (2.89 Å) bonds per nm², for the two new faces together.", "The slab is bare and stoichiometric. A learned potential (PET-OMat) chose its cut and starting positions, from which r²SCAN relaxed it, with its middle held. A reconstruction may have been missed.", "The remaining notes are on the crystal's structure and ground state.", "The gap in r²SCAN is typically 20 to 30% too narrow, by our tests."], "caution": "Some of these results are doubtful; see the notes after them.", "structure": {"cell": {"a": 6.898, "b": 7.149, "c": 10.682, "alpha": 102.41, "beta": 108.07, "gamma": 95.56}, "sites": [["Lu", "2i", 0.1231, 0.3335, 0.2339], ["Lu", "2i", 0.1693, 0.0949, 0.7308], ["Mo", "2i", 0.2249, 0.8171, 0.1342], ["Mo", "2i", 0.2713, 0.582, 0.6269], ["O", "2i", 0.0893, 0.0093, 0.1859], ["O", "2i", 0.1546, 0.625, 0.1992], ["O", "2i", 0.1569, 0.7754, 0.7043], ["O", "2i", 0.1517, 0.7365, 0.9571], ["O", "2i", 0.1669, 0.5006, 0.4477], ["O", "2i", 0.2295, 0.3877, 0.6969], ["O", "2i", 0.4622, 0.3468, 0.331], ["O", "2i", 0.4932, 0.8952, 0.204], ["Br", "2i", 0.2345, 0.9881, 0.4776], ["Br", "2i", 0.3132, 0.2782, 0.0148]], "relaxed_in": "r²SCAN", "starting_structure": "a calculated one from the Materials Project", "slab": {"atoms": 84, "thickness_A": 19.4, "surface_cell": {"a": 6.9, "b": 11.17, "gamma": 105.0}}}, "values": {"surface_energy_J_per_m2": 0.45, "ionisation_energy_eV": 7.8, "electron_affinity_eV": 5.52, "ionisation_energy_hse06_eV": 8.28, "electron_affinity_hse06_eV": 5.26, "gap_at_face_eV": 2.28, "tensile_surface_stress_averaged_over_directions_N_per_m": 0.3, "outer_atoms_move_out_from_slab_middle_A": {"O": -0.04}}, "ground_state": {"method": "r²SCAN", "program": "dft", "energy_above_hull_meV_per_atom": 0, "magnetic_order": "none"}, "notes_on_the_results": {"notes": ["Relaxing moves Br atoms by up to 2.0 Å, so the values are of a face that has rearranged, and may no longer end as it was cut."]}, "run_times": {"this_property": ["The learned potential PET-OMat, first guess at the structure, which DFT may not use (28 atoms): 10 s on 4 vCPUs (AMD EPYC).", "The learned potential PET-OMat, screening and relaxations of candidate slabs, 4 runs: from 3.0 min (at most 128 atoms, 1 face) to 15 min (at most 128 atoms, 14 faces) on 16 vCPUs (AMD EPYC), summing to 27 min.", "r²SCAN relaxation in a fixed cell, 8 runs (cell with vacuum): from 51 s (56 atoms, 6 k-points, 8 steps) to 2.4 min (84 atoms, 6 k-points, 9 steps) on 16 vCPUs (Intel Xeon), summing to 13 min.", "r²SCAN single point, 15 runs: from 8 s (28 atoms, 24 k-points) to 64 s (84 atoms, 6 k-points, cell with vacuum) on 16 vCPUs (Intel Xeon), summing to 7.0 min.", "r²SCAN single point with band energies, 5 runs: from 13 s (28 atoms, 24 k-points, bands at 1 k-point) to 2.9 min (84 atoms, 6 k-points, bands at 17 k-points, cell with vacuum) on 16 vCPUs (Intel Xeon), summing to 9.2 min.", "r²SCAN single point with band energies (28 atoms, 18 k-points, bands at 1 k-point): 32 s on 4 vCPUs (Intel Xeon).", "HSE06 single point with band energies (28 atoms, 24 k-points, bands at 2 k-points): 72 s on 32 vCPUs (Intel Xeon).", "HSE06 single point, 4 runs (56 atoms, 4 k-points, cell with vacuum): 85 s to 2.3 min each on 16 vCPUs (Intel Xeon), summing to 7.5 min.", "Together these used 18 vCPU-hours.", "These runs were for 4 cuts of its faces together."]}}